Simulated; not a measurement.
{"formula": "MgSeO4", "space_group": "Pnma", "property": "band gap", "method": {"name": "HSE06, without phonons or spin–orbit coupling, but for the values that name the coupling", "program": "dft"}, "notes": ["HSE06's band edges were sought on its k-mesh, at points where the ground state's bands lie at or near their edges, and where its own levels pointed to a narrower gap. So a place that symmetry doesn't fix is usually taken from those bands, and is only rough.", "Coordinates of k are in the reciprocal axes of the conventional cell."], "structure": {"cell": {"a": 9.035, "b": 6.712, "c": 4.918}, "sites": [["Mg", "4a", 0, 0, 0], ["Se", "4c", 0.1808, 0.25, 0.4756], ["O", "4c", 0.1219, 0.25, 0.7941], ["O", "4c", 0.3644, 0.25, 0.4444], ["O", "8d", 0.1247, 0.0467, 0.3281]], "relaxed_in": "r²SCAN", "starting_structure": "a calculated one from the Materials Project"}, "values": {"band_gap_eV": 5.63, "gap_type": "indirect", "valence_top_at": "near k = (0, 0.42, 0)", "conduction_bottom_at": "Γ", "least_direct_gap_eV": 5.72, "least_direct_gap_at": "Γ", "band_gap_with_spin_orbit_eV": 5.63}, "ground_state": {"method": "r²SCAN", "program": "dft", "energy_above_hull_meV_per_atom": 0, "band_gap_eV": 4.31, "magnetic_order": "none"}, "notes_on_the_results": {"notes": ["Spin–orbit coupling doesn't change the gap in r²SCAN on this structure, and so is taken not to change HSE06's."], "on_the_method": {"known_error": "In our tests on crystals other than halides to which it gave 4 to 6 eV, HSE06 missed 14 measured band gaps by 0.4 eV on average, nearly always too narrow, and 28 edges of absorption by as much, either way."}}, "run_times": {"this_property": ["HSE06 single point with band energies (24 atoms, 16 k-points, bands at 2 k-points): 19 s on 16 vCPUs (AMD EPYC).", "r²SCAN+SOC single point with band energies (24 atoms, 36 k-points, with a search for the band edges over many further k-points): 15 s on 16 vCPUs (AMD EPYC).", "Together these used 9.1 vCPU-minutes.", "Of these, the runs added for a study of the band edges with spin–orbit coupling (methods run: r²SCAN+SOC) used 4.0 vCPU-minutes.", "A calculation may also rest on runs that weren't added for it."]}}